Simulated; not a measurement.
{"formula": "Li2SO4·H2O", "space_group": "P2_1", "property": "the electronic and static permittivities, Born charges and optical vibrations at Γ", "method": {"name": "the dielectric response, starting from the crystal as relaxed in r²SCAN+rVV10", "program": "our DFT code", "run_in": "r²SCAN+rVV10", "as_run": ["Our DFT code calculated the response to a field by perturbation theory in r²SCAN, and the vibrations at Γ from displacements in r²SCAN+rVV10, for the relaxed crystal."], "by_quantity": ["birefringence: r²SCAN, of the electrons alone, at long wavelengths; in size", "electronic permittivity: r²SCAN", "refractive index: r²SCAN, of the electrons alone, at long wavelengths"], "in_general": "Perturbation theory gives the electronic permittivity and, except in most magnets, the Born charges. Where it can't take the ground state's functional, another stands in. Harmonic vibrations give the ions' part. Against measurements, r²SCAN's electronic permittivity was typically 5% off (HSE06's 2%), at worst 31% high or 66% low, and the top frequency 3%. Across 120 crystals, r²SCAN's static permittivity was typically 4% off below 20, and 21% above. Our DFT code gives the electrons' response and force constants. A repeat uses VASP. Our own scripts take slopes where runs give only forces or Berry phases, impose symmetry and sum rules, find the modes, and apply Gonze and Lee's formulas."}, "notes": ["Our DFT code calculated the response to a field by perturbation theory in r²SCAN, and the vibrations at Γ from displacements in r²SCAN+rVV10, for the relaxed crystal."], "caution": "Some of these results are doubtful; see the notes after them.", "structure": {"cell": {"a": 5.404, "b": 4.757, "c": 8.042, "beta": 106.83}, "sites": [["Li", "2a", 0.0569, 0, 0.395], ["Li", "2a", 0.1959, 0.5063, 0.0096], ["H", "2a", 0.4776, 0.9438, 0.3118], ["H", "2a", 0.5029, 0.6738, 0.5426], ["S", "2a", 0.215, 0.0062, 0.7931], ["O", "2a", 0.0564, 0.1166, 0.623], ["O", "2a", 0.1148, 0.122, 0.9324], ["O", "2a", 0.1894, 0.6951, 0.7913], ["O", "2a", 0.4149, 0.9969, 0.4089], ["O", "2a", 0.486, 0.0889, 0.8224]], "relaxed_in": "r²SCAN+rVV10", "starting_structure": "a measured one from the Crystallography Open Database"}, "values": {"electronic_permittivity": "2.23 (in r²SCAN)", "static_permittivity": null, "refractive_index": "1.494 (in r²SCAN)", "birefringence": "0.034 (in r²SCAN)", "lowest_optical_vibration_at_Γ_in_cm⁻¹": 51, "highest_vibration_at_Γ_without_the_longitudinal_shift_in_cm⁻¹": 3685, "highest_vibration_at_Γ_with_the_longitudinal_shift_in_cm⁻¹": 3692}, "notes_on_the_results": {"notes": ["Electronic permittivity ε∞, with the ions held: 2.28 along b, and from 2.18 to 2.23 in the plane of a and c, with a mean of 2.23. Well below the gap and above the vibrations, the mean gives a refractive index of 1.494, and the birefringence is 0.034.", "Born charges in e, as means over directions, with their range over an element's sites: Li +1.04 to +1.08, H +0.52 to +0.56, S +3.39, O −1.41 to −1.01.", "The static permittivity is too unsure to count as a result. A polar vibration, at 51 cm⁻¹, is too near zero to tell whether the crystal would distort, since for such a vibration a real frequency under 60 cm⁻¹ can't be told from an imaginary one. As calculated, the static permittivity would be 14.5 along b, and from 4.21 to 4.37 in the plane of a and c, with a mean of 7.70. The polar vibrations' mean frequency, weighted by what each adds and taken over inverse squares, is only roughly 70 cm⁻¹.", "Optical vibrations at Γ, without the longitudinal shift, run from 51 to 3685 cm⁻¹, and number 57. The lowest one's kinetic energy is 75% O and 19% H, and the highest one's 94% H. With the field that a long polar wave brings, the highest frequency in any direction is 3692 cm⁻¹."], "on_the_method": {"caveats": ["The static permittivity is too unsure to count as a result. A polar vibration, at 51 cm⁻¹, is too near zero to tell whether the crystal would distort, since for such a vibration a real frequency under 60 cm⁻¹ can't be told from an imaginary one."]}}, "run_times": {"this_calculation": ["Our DFT code, r²SCAN+rVV10 finite-difference Γ-point phonons with their ground state (20 atoms, 48 k-points): 43 min on 16 vCPUs (AMD EPYC).", "Our DFT code, r²SCAN DFPT permittivity and Born charges with their ground state (20 atoms, 48 k-points): 27 s on 16 vCPUs (AMD EPYC).", "Together these used 11 vCPU-hours."]}}